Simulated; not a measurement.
{"formula": "ScNiP", "space_group": "Pnma", "property": "pair of antisites", "of": {"defect": "Ni and Sc on each other's sites", "charge": 0}, "method": {"name": "r²SCAN supercell, relaxed in a fixed cell", "program": "dft", "known_error": "It wasn't checked against measurement; in our tests larger cells changed it by up to 0.52 eV, and may change it by more where the two atoms aren't neighbours or leave their sites."}, "notes": ["Two nearby atoms of unlike elements, from among Ni and Sc, were exchanged in a supercell of 48 atoms that repeats every 9.5 Å, and all atoms were relaxed in the fixed cell."], "caution": "The crystal's structure or ground state is in some doubt; see the notes after the results.", "structure": {"cell": {"a": 6.327, "b": 3.73, "c": 7.034}, "sites": [["Sc", "4c", 0.0198, 0.25, 0.1858], ["Ni", "4c", 0.1401, 0.25, 0.5608], ["P", "4c", 0.2668, 0.25, 0.8826]], "relaxed_in": "r²SCAN", "starting_structure": "a calculated one from the Materials Project"}, "values": {"energy_to_exchange_two_nearby_atoms_eV": 3.83}, "ground_state": {"method": "r²SCAN", "program": "dft", "energy_above_hull_meV_per_atom": 0, "magnetic_order": "none"}, "notes_on_the_results": {"notes": ["The cheapest pair is Ni–Sc (2.77 Å), whose exchange takes 3.83 eV.", "The mean distance to the atoms that were nearest to each site goes from 2.36 to 2.52 Å with Sc on Ni's site (4 P, which end at 2.44 to 2.70 Å) and from 2.70 to 2.80 Å with Ni on Sc's site (1 Sc, 2 Ni and 5 P, which end at 2.28 to 3.46 Å). Those atoms are each site's nearest before the swap, and needn't be so afterwards. The distances that shorten by 0.4 Å or more, to under 3.6 Å, are 1 Ni–Sc from 3.22 to 2.70 Å, 1 Ni–P from 2.69 to 2.28 Å, 1 Ni–Ni from 2.98 to 2.49 Å, 1 Ni–Sc from 3.73 to 3.00 Å and 1 Ni–Sc from 3.73 to 3.28 Å. One Ni atom moves by 0.8 Å.", "A learned potential (PET-OMat) gave DFT its first guesses, and found no other low minimum by pushing the atoms around this pair, leaving aside any in which it goes back. Also relaxed: Ni–Sc (2.96 Å) from a pushed guess, 0.45 eV higher; Ni–Sc (2.75 Å) from a pushed guess, 0.52 eV higher; Ni–Sc (2.75 Å) from its first guess, 0.64 eV higher; Ni–Sc (2.98 Å), 0.64 eV higher; Ni–Sc (2.96 Å) from its first guess, 0.68 eV higher. That comparison is only on the relaxation's coarser k-points.", "The remaining notes are on the crystal's structure and ground state.", "The ground state's bands, in r²SCAN, touch or overlap only slightly, and that functional can close a real gap."]}, "run_times": {"this_property": ["The learned potential PET-OMat, relaxations of a supercell with an antisite pair (48 atoms, 4 defect positions): 37 s on 16 vCPUs (Intel Xeon).", "r²SCAN relaxation in a fixed cell, 7 runs (48 atoms, 3×3×3 k-mesh): from 33 s (6 steps) to 2.2 min (5 steps) on 16 vCPUs, summing to 7.4 min.", "r²SCAN single point, 13 runs (48 atoms): from 48 s (3×3×3 k-mesh, spin-polarised) to 4.7 min (6×6×6 k-mesh) on 16 vCPUs, summing to 40 min.", "r²SCAN single point, 2 runs (12 atoms): 11 s (108 k-points) and 45 s (864 k-points) on 4 vCPUs (Intel Xeon 6975P-C).", "Together these used 13 vCPU-hours.", "Its runs, timed or not, include those on the perfect crystal."]}}